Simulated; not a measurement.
{"series": "AlN with 8 Sc on cation sites, in a cell of 48 formula units, as a film", "what_changes": "the strain", "about": "These values are gathered from the members' own records, and the series may have further members that aren't given here. A pair of members is compared in the methods that have both. The methods disagree on it if two put it in opposite orders, each by more than any stated margin, and it's otherwise too close to tell if one is within that margin. Signs are counted likewise. A percentage is null where the mean size is within the margin. Agreement between methods doesn't show that they're right.", "quantities": [{"quantity": "the wurtzite phase's gap, in eV", "methods_and_checks": ["DFT, from structures that the learned potential PET-MAD proposed. Each semilocal functional has its own relaxations, and any other method is a single point on those of r²SCAN+rVV10. A film is a bulk cell, strained from its own composition's stress-free wurtzite phase. The gap counts a defect's level. The nearest checks against measurements follow. The HSE06 gap, against AlScN, AlBN, AlYN and ZnMgO films: 12% off on 13 values (mark 10%); the changes are 39% off; 7 of 8 go the right way. This missed our marks."], "members": [{"member": "-3%", "r²SCAN+rVV10": 4.49, "r²SCAN": 4.52, "PBEsol": 3.98, "LDA": 3.98, "HSE06": 5.39}, {"member": "-2%", "r²SCAN+rVV10": 4.48, "r²SCAN": 4.5, "PBEsol": 3.98, "LDA": 3.96, "HSE06": 5.42}, {"member": "-1%", "r²SCAN+rVV10": 4.43, "r²SCAN": 4.44, "PBEsol": 3.92, "LDA": 3.9, "HSE06": 5.36}, {"member": "0%", "r²SCAN+rVV10": 4.26, "r²SCAN": 4.28, "PBEsol": 3.74, "LDA": 3.72, "HSE06": 5.16}, {"member": "1%", "r²SCAN+rVV10": 4.05, "r²SCAN": 4.08, "PBEsol": 3.54, "LDA": 3.51, "HSE06": 4.96}, {"member": "2%", "r²SCAN+rVV10": 3.85, "r²SCAN": 3.88, "PBEsol": 3.33, "LDA": 3.3, "HSE06": 4.76}, {"member": "3%", "r²SCAN+rVV10": 3.64, "r²SCAN": 3.68, "PBEsol": 3.12, "LDA": 3.08, "HSE06": 4.56}], "agreement": {"margin": 0.03, "all methods": {"on_each_member's_sign": {"agree": 7, "disagree": 0}, "on_each_pair's_order": {"agree": 19, "disagree": 0, "too_close_to_tell": 2}}, "r²SCAN against r²SCAN+rVV10": {"on_each_member's_sign": {"agree": 7, "disagree": 0}, "on_each_pair's_order": {"agree": 20, "disagree": 0, "too_close_to_tell": 1}, "mean_difference": 0.0257, "mean_absolute_difference_as_percent_of_the_mean_size": 0.6, "mean_absolute_difference_in_changes_between_members_as_percent_of_their_mean_size": 2.9}, "PBEsol against r²SCAN+rVV10": {"on_each_member's_sign": {"agree": 7, "disagree": 0}, "on_each_pair's_order": {"agree": 20, "disagree": 0, "too_close_to_tell": 1}, "mean_difference": -0.513, "mean_absolute_difference_as_percent_of_the_mean_size": 12.3, "mean_absolute_difference_in_changes_between_members_as_percent_of_their_mean_size": 2.1}, "LDA against r²SCAN+rVV10": {"on_each_member's_sign": {"agree": 7, "disagree": 0}, "on_each_pair's_order": {"agree": 20, "disagree": 0, "too_close_to_tell": 1}, "mean_difference": -0.536, "mean_absolute_difference_as_percent_of_the_mean_size": 12.8, "mean_absolute_difference_in_changes_between_members_as_percent_of_their_mean_size": 5.3}, "HSE06 against r²SCAN+rVV10": {"on_each_member's_sign": {"agree": 7, "disagree": 0}, "on_each_pair's_order": {"agree": 19, "disagree": 0, "too_close_to_tell": 2}, "mean_difference": 0.916, "mean_absolute_difference_as_percent_of_the_mean_size": 22.0, "mean_absolute_difference_in_changes_between_members_as_percent_of_their_mean_size": 4.5}}}, {"quantity": "the barrier to uniform reversal by the layered hexagonal structure, in meV per formula unit", "methods_and_checks": ["DFT, from structures that the learned potential PET-MAD proposed. Each semilocal functional has its own relaxations, and any other method is a single point on those of r²SCAN+rVV10. A film is a bulk cell, strained from its own composition's stress-free wurtzite phase. A barrier is its top over the starting state, so it leaves out the larger climb from any lower structure on the way. Barriers have no measured values. The nearest checks against measurements follow, for r²SCAN+rVV10. The steepest slope of a uniform reversal's energy against its polarisation, in stress-free cells, against alloy films' coercive fields: 4.0 times as large on 9 values (mark 50%). This missed our marks. In clamped AlScN it's 6 times. Films switch by nuclei and moving walls. That slope's relative changes, against those of coercive fields: the changes are 39% off; 12 of 14 go the right way. This met our marks."], "members": [{"member": "-3%", "r²SCAN+rVV10": 587.3, "r²SCAN": 589.0, "PBEsol": 540.8, "LDA": 552.5, "HSE06": 580.1}, {"member": "-2%", "r²SCAN+rVV10": 493.4, "r²SCAN": 497.4, "PBEsol": 448.2, "LDA": 455.5, "HSE06": 487.8}, {"member": "-1%", "r²SCAN+rVV10": 408.0, "r²SCAN": 413.8, "PBEsol": 364.3, "LDA": 368.0, "HSE06": 403.8}, {"member": "0%", "r²SCAN+rVV10": 330.3, "r²SCAN": 337.5, "PBEsol": 288.5, "LDA": 289.0, "HSE06": 327.2}, {"member": "1%", "r²SCAN+rVV10": 259.3, "r²SCAN": 267.6, "PBEsol": 219.9, "LDA": 217.7, "HSE06": 257.3}, {"member": "2%", "r²SCAN+rVV10": 194.4, "r²SCAN": 203.3, "PBEsol": 157.7, "LDA": 153.2, "HSE06": 193.2}, {"member": "3%", "r²SCAN+rVV10": 134.7, "r²SCAN": 143.9, "PBEsol": 101.2, "LDA": 95.0, "HSE06": 134.3}], "agreement": {"margin": 2.0, "all methods": {"on_each_member's_sign": {"agree": 7, "disagree": 0}, "on_each_pair's_order": {"agree": 21, "disagree": 0}}, "r²SCAN against r²SCAN+rVV10": {"on_each_member's_sign": {"agree": 7, "disagree": 0}, "on_each_pair's_order": {"agree": 21, "disagree": 0}, "mean_difference": 6.44, "mean_absolute_difference_as_percent_of_the_mean_size": 1.9, "mean_absolute_difference_in_changes_between_members_as_percent_of_their_mean_size": 1.7}, "PBEsol against r²SCAN+rVV10": {"on_each_member's_sign": {"agree": 7, "disagree": 0}, "on_each_pair's_order": {"agree": 21, "disagree": 0}, "mean_difference": -41.0, "mean_absolute_difference_as_percent_of_the_mean_size": 11.9, "mean_absolute_difference_in_changes_between_members_as_percent_of_their_mean_size": 2.9}, "LDA against r²SCAN+rVV10": {"on_each_member's_sign": {"agree": 7, "disagree": 0}, "on_each_pair's_order": {"agree": 21, "disagree": 0}, "mean_difference": -39.5, "mean_absolute_difference_as_percent_of_the_mean_size": 11.5, "mean_absolute_difference_in_changes_between_members_as_percent_of_their_mean_size": 1.4}, "HSE06 against r²SCAN+rVV10": {"on_each_member's_sign": {"agree": 7, "disagree": 0}, "on_each_pair's_order": {"agree": 21, "disagree": 0}, "mean_difference": -3.39, "mean_absolute_difference_as_percent_of_the_mean_size": 1.0, "mean_absolute_difference_in_changes_between_members_as_percent_of_their_mean_size": 1.5}}}, {"quantity": "the barrier on the lowest free path found, in meV per formula unit", "methods_and_checks": ["DFT, from structures that the learned potential PET-MAD proposed. Each semilocal functional has its own relaxations, and any other method is a single point on those of r²SCAN+rVV10. A film is a bulk cell, strained from its own composition's stress-free wurtzite phase. A barrier is its top over the starting state, so it leaves out the larger climb from any lower structure on the way. On a free path the rows of atoms needn't reverse in step, so its barrier depends on the cell's size. The main method is r²SCAN+rVV10. The other methods have only the saddle that is highest in the main one. Barriers have no measured values. The nearest checks against measurements follow, for r²SCAN+rVV10. The steepest slope of a uniform reversal's energy against its polarisation, in stress-free cells, against alloy films' coercive fields: 4.0 times as large on 9 values (mark 50%). This missed our marks. In clamped AlScN it's 6 times. Films switch by nuclei and moving walls. That slope's relative changes, against those of coercive fields: the changes are 39% off; 12 of 14 go the right way. This met our marks."], "members": [{"member": "-3%", "r²SCAN+rVV10": 86.6, "r²SCAN": 80.8, "PBEsol": 85.3, "LDA": 90.2, "HSE06": 80.0}, {"member": "-2%", "r²SCAN+rVV10": 87.0, "r²SCAN": 81.8, "PBEsol": 85.4, "LDA": 89.9, "HSE06": 81.4}, {"member": "-1%", "r²SCAN+rVV10": 83.2, "r²SCAN": 78.9, "PBEsol": 81.5, "LDA": 85.4, "HSE06": 78.8}, {"member": "0%", "r²SCAN+rVV10": 77.8, "r²SCAN": 74.7, "PBEsol": 75.0, "LDA": 77.9, "HSE06": 74.6}, {"member": "1%", "r²SCAN+rVV10": 73.7, "r²SCAN": 70.6, "PBEsol": 71.6, "LDA": 74.4, "HSE06": 70.8}, {"member": "2%", "r²SCAN+rVV10": 67.6, "r²SCAN": 65.8, "PBEsol": 64.0, "LDA": 65.7, "HSE06": 65.5}, {"member": "3%", "r²SCAN+rVV10": 60.0, "r²SCAN": 58.7, "PBEsol": 56.1, "LDA": 57.2, "HSE06": 58.2}], "agreement": {"margin": 2.0, "all methods": {"on_each_member's_sign": {"agree": 7, "disagree": 0}, "on_each_pair's_order": {"agree": 19, "disagree": 0, "too_close_to_tell": 2}}, "r²SCAN against r²SCAN+rVV10": {"on_each_member's_sign": {"agree": 7, "disagree": 0}, "on_each_pair's_order": {"agree": 19, "disagree": 0, "too_close_to_tell": 2}, "mean_difference": -3.51, "mean_absolute_difference_as_percent_of_the_mean_size": 4.6, "mean_absolute_difference_in_changes_between_members_as_percent_of_their_mean_size": 16.7}, "PBEsol against r²SCAN+rVV10": {"on_each_member's_sign": {"agree": 7, "disagree": 0}, "on_each_pair's_order": {"agree": 20, "disagree": 0, "too_close_to_tell": 1}, "mean_difference": -2.43, "mean_absolute_difference_as_percent_of_the_mean_size": 3.2, "mean_absolute_difference_in_changes_between_members_as_percent_of_their_mean_size": 10.0}, "LDA against r²SCAN+rVV10": {"on_each_member's_sign": {"agree": 7, "disagree": 0}, "on_each_pair's_order": {"agree": 20, "disagree": 0, "too_close_to_tell": 1}, "mean_difference": 0.686, "mean_absolute_difference_as_percent_of_the_mean_size": 2.6, "mean_absolute_difference_in_changes_between_members_as_percent_of_their_mean_size": 24.0}, "HSE06 against r²SCAN+rVV10": {"on_each_member's_sign": {"agree": 7, "disagree": 0}, "on_each_pair's_order": {"agree": 19, "disagree": 0, "too_close_to_tell": 2}, "mean_difference": -3.8, "mean_absolute_difference_as_percent_of_the_mean_size": 5.0, "mean_absolute_difference_in_changes_between_members_as_percent_of_their_mean_size": 17.8}}}, {"quantity": "the polarisation that reverses by the layered hexagonal structure, in μC/cm²", "methods_and_checks": ["DFT, from structures that the learned potential PET-MAD proposed. Each semilocal functional has its own relaxations, and any other method is a single point on those of r²SCAN+rVV10. A film is a bulk cell, strained from its own composition's stress-free wurtzite phase. The nearest checks against measurements follow, for r²SCAN+rVV10. The polarisation, against the remanent one of AlScN, AlBN, AlYN, AlGdN, GaScN and ZnMgO films: 7% off on 15 values (mark 10%); the changes are 37% off; 6 of 6 go the right way. This met our marks."], "members": [{"member": "-3%", "r²SCAN+rVV10": 139.9, "r²SCAN": 139.5, "PBEsol": 139.2, "LDA": 141.4}, {"member": "-2%", "r²SCAN+rVV10": 134.5, "r²SCAN": 134.2, "PBEsol": 133.7, "LDA": 135.7}, {"member": "-1%", "r²SCAN+rVV10": 129.0, "r²SCAN": 128.9, "PBEsol": 128.0, "LDA": 129.8}, {"member": "0%", "r²SCAN+rVV10": 123.5, "r²SCAN": 123.5, "PBEsol": 122.3, "LDA": 123.8}, {"member": "1%", "r²SCAN+rVV10": 117.8, "r²SCAN": 118.0, "PBEsol": 116.3, "LDA": 117.6}, {"member": "2%", "r²SCAN+rVV10": 111.9, "r²SCAN": 112.4, "PBEsol": 110.0, "LDA": 111.0}, {"member": "3%", "r²SCAN+rVV10": 105.7, "r²SCAN": 106.5, "PBEsol": 103.1, "LDA": 103.7}], "agreement": {"margin": 0.3, "all methods": {"on_each_member's_sign": {"agree": 7, "disagree": 0}, "on_each_pair's_order": {"agree": 21, "disagree": 0}}, "r²SCAN against r²SCAN+rVV10": {"on_each_member's_sign": {"agree": 7, "disagree": 0}, "on_each_pair's_order": {"agree": 21, "disagree": 0}, "mean_difference": 0.1, "mean_absolute_difference_as_percent_of_the_mean_size": 0.3, "mean_absolute_difference_in_changes_between_members_as_percent_of_their_mean_size": 3.5}, "PBEsol against r²SCAN+rVV10": {"on_each_member's_sign": {"agree": 7, "disagree": 0}, "on_each_pair's_order": {"agree": 21, "disagree": 0}, "mean_difference": -1.39, "mean_absolute_difference_as_percent_of_the_mean_size": 1.1, "mean_absolute_difference_in_changes_between_members_as_percent_of_their_mean_size": 5.3}, "LDA against r²SCAN+rVV10": {"on_each_member's_sign": {"agree": 7, "disagree": 0}, "on_each_pair's_order": {"agree": 21, "disagree": 0}, "mean_difference": 0.1, "mean_absolute_difference_as_percent_of_the_mean_size": 0.8, "mean_absolute_difference_in_changes_between_members_as_percent_of_their_mean_size": 9.9}}}]}